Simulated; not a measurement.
{"film": "Ru", "face": "Ru(0001)", "precursor": "Ru(acac)3", "co_reactants": ["chd"], "abbreviations": {"Hacac": "acetylacetone (enol), C5H8O2", "acac": "acetylacetonate, C5H7O2", "chd": "1,3-cyclohexadiene, C6H8", "C6H6": "benzene, C6H6"}, "about": "A calculated cycle of thermal atomic layer deposition (ALD), in growth on one face of the film itself, so it says nothing of nucleation on another material. Its values are calculated, and use a measurement only where they say so. The precursor and the process may never have been tried, and volatility wasn't calculated. * marks an adsorbed species, (g) a gas and (s) a solid. Formulas show which atoms are joined, and no multiple bonds.", "caveat": "In rev-vdW-DF2's tests of this slab with Cl, CO and an adatom, a finer k-mesh than the energies' moved an energy of adsorption by up to 0.01 eV (0.5%), a wider cell (where the site was the same) by 0.01 eV (0.6%), and more held layers by 0.07 eV (3.3%), where the percentages are of those energies' mean size.", "series": ["Thermal ALD on Ru(0001) with chd, in which the metal's precursor changes", "Thermal ALD on Ru(0001) from Ru(acac)3, in which the co-reactant changes", "Thermal ALD from Ru(acac)3 and chd, in which the film or its face changes"], "conditions": "Ru(acac)3 at 10 Pa for 2 s, then chd at 100 Pa for 10 s, each followed by 5 s in vacuum.", "method": {"slab": "The slab was cut from the crystal at rev-vdW-DF2's lattice (a = 2.711, c = 4.276 Å), and is 6.4 Å thick, with its lowest 50% of atoms held.", "dft": "Plane-wave PAW DFT in our DFT code. Each adsorbed fragment and each step was calculated alone on a slab about 11 to 14 Å wide. Learned potentials proposed poses and paths, and rev-vdW-DF2 gave the structures and the adsorbates' harmonic vibrations. r²SCAN+rVV10, optB88-vdW and RPBE are single points on those. optB88-vdW is close kin to rev-vdW-DF2, so their agreement shows little. RPBE has no dispersion, and can leave a molecule unbound on those structures, which acts as a false barrier to its landing, so its kinetics means little for bulky precursors.", "network": "The steps were listed by rule: the loss of each ligand, the scissions of small fragments, chosen transfers of H and of ligands, and the ways to volatile products. A step outside that list may be faster. A metal complex or silane that any of our cycles doses is taken only in the pose in which it lands, even where a step makes it on the face. Some have a form that is lower by 0.2 to about 2 eV, so such a step can be far too slow. A larger ligand breaks down only by the one or two routes that a rough search with the learned potential PET-MAD found easiest, and takes H in one order. That choice matters: for one Ru precursor, adding other cycles' carbon fragments cut the growth 7 to 600 times, and the precursor's own deposition thousands of times.", "rates": "Harmonic transition-state theory, on the adsorbates' own modes less a saddle's lowest, with those under 50 cm⁻¹ raised to that, and ideal gases with their full entropy. There's no tunnelling, and equivalent paths count once. Diffusion and a molecule's landing in its adsorbed state are assumed to have no barrier. An atom joins or leaves a solid, with no barrier, as a bare adatom. On a flat face a lone one usually lies well above the solid, so the last ligand may leave more easily at a real step or island. A metal atom can also do so with one of the face's O, as at a kink, and in a further run with one halogen. Either can give etching, which may or may not be real. Where DFT's layers of a compound film's own elements, or of Al or Zn, gather into islands, atoms also pass straight between those and the solids, which can speed etching as well as growth, though a step's values are a lone adatom's. Other atoms first have to leave theirs.", "simulation": "Our own mean-field rate equations, with 15 sites a nm² and nothing fitted to measurements, ran from the clean face for up to 100 cycles. Residues can go on building up for thousands, so even a growth that isn't marked as still changing may later fall, or stop. By-products never return, one with a metal, Si or B but no C or H leaves no faster than its vapour pressure in that functional allows (where it isn't also a reactant, and the calculated solids and 100 Pa of O2 can make it up; RPBE's is often many powers of ten above the others', and can give false etching), and the face keeps its structure. In a cycle, residues stay on top and block the face, and a solid that their chemical potentials favour is only noted. The precursor was also run by itself, on the steps that all its cycles on this face share, and once more with its metal's carbides, nitrides, oxides and phosphides free to grow and one atomic layer of the film within reach. Any carbon of its own can also become graphite, with no barrier, in a third such run, and in no other. In those three its own O, and its N except on a nitride, are crowded as its other fragments are. No other solid has a surface of its own, so the model can miss the growth of an oxide that ends a real window. The cycles ended sooner only where they repeated exactly, or were very slow to integrate. Any others are marked as still changing if their deposit varied by over 5% plus 0.005 atoms a nm² in the last 30, unless they swing. A swing's mean can depend on the time steps. Bare foreign adatoms that are under 1e-20 a site name no solid, unless the face also holds islands of them, or bare carbon chains.", "crowding": "A fragment's binding weakens as in DFT's layers of it, or of one with the same two or more atoms other than H, and steeply beyond the densest, which a small cell can make too sharp for a large ligand. Any other, and NH3, is raised by the layer's spreading pressure times its van der Waals footprint, and if it's volatile by at most its binding. Any attraction in DFT's layers is left out, unless single atoms gather into islands. A gas with a calculated vapour pressure counts as volatile above 1e-4 Pa, a sharp switch that can itself start or stop the growth. Only this cycle's own layers lend their curves, so another cycle on this face may crowd the same fragment differently. A molecule that may lie on top of the layer takes almost no room, so one that evaporates slowly can pile up past a layer. A metal complex's saddle is raised as its reactants are, and any other by the mean of its two sides. There are no hydrogen bonds between unlike species, so NH3 and H2O are hindered too much. In 5678 of our rev-vdW-DF2 calculations of a fragment or a saddle in a layer of another, made after this rule was chosen, the mean rise was 0.52 eV, and 0.80 eV by this rule, whose mean error was 0.50 eV (77% of the rises' mean size). 40% of those layers were of O, CO, Cl or F, and 75% on pure metals. A full layer can jam, since a step's products need their whole size in it, which can give a false lack of growth. Growth can be very sensitive to those sizes: making one residue 7% smaller cut one cycle's a hundredfold, and giving fragments that differ only in H their own sizes, in place of one, moved some onsets by over 200 K, in several functionals alike. The model also assumes that H crowds only H, that bare metal atoms crowd only each other, that a co-reactant's own O, N, halogen, Si, B, Al or Zn species crowd only each other (but for O beside a halide or oxide precursor), and that all the rest crowd each other. In DFT's layers those groups do crowd each other. The assumption stands in for a real layer's defects and for reactions on top of it, so the groups' amounts can add up to more than a real face holds. One further run has a single group. Where a layer was calculated in two cells, and its lone fragment binds more strongly in the wider one than in the narrower, that gain is left out, as is any smaller repulsion."}, "checks_against_measurements": ["This model missed our pass mark against published processes (70% of each outcome right, and temperatures within 50 K, better than guessing their median and 75% in order). So did an earlier version, whose cases guided its changes. It ran at its own doses, on flat faces, and is fitted to no case, but wasn't built blind to any. Growth counted, self-limited or not, at any temperature that the paper tried, unless one foreign solid stayed favoured. The figures are rev-vdW-DF2's. Its new cases are too few for a pass. Of 6 processes that grew the metal, it grew it in 3, but all of those are just old cases with one more dose. In 6 that grew an oxide or a nitride, it grew no metal, but nothing else either. For 7 precursors, its temperatures of decomposition were a mean 219 K from the published ones (42% of the absolute temperature; +162 K with its sign), or 120 K (23%; +40 K) if their carbon can become graphite, against 85 K for guessing their median. Many of the published ones are only upper bounds, and one is disputed. On the old cases, which are no test of the changes, it grew the metal in 19 of the 24 that did (RPBE in 4, and rev-vdW-DF2 in 2 if every adsorbate crowds every other), and wrongly in 3 of the 11 that didn't. It was off by 78 K (16%; +58 K) in 18 lowest reported temperatures of growth, against 47 K for guessing, and by 267 K (50%; +255 K) in 8 of decomposition, or 126 K (24%; +37 K) with graphite, against 86 K. Temperatures outside 50 to 650 °C count as those ends, and without graphite 9 of the 15 precursors didn't decompose below 650 °C. Most of the processes that grew the metal burn the ligands of Ru, Rh or Ir, and none confirms the model's growth from a chloride, or of a silicide or an aluminide.", "Against the tabulated enthalpies of 26 whole reactions of 12 precursors (halides, carbonyls and RuO₄), for each molecule of precursor, the mean absolute error was 1.57 eV (47% of the mean size) in rev-vdW-DF2, 1.59 (47%) in r²SCAN+rVV10, 1.94 (57%) in optB88-vdW and 1.76 (52%) in RPBE. Every one was too far uphill in every method, so the methods' spread doesn't show this error. VASP repeated three of them in all but RPBE, and was a further 0.05 to 0.36 eV uphill (2% to 13% of the error). In rev-vdW-DF2, 93 differences between them of over 0.3 eV (5.1 on average) were 15% off, and 95% had the right sign. So rev-vdW-DF2 missed our pass mark (0.5 eV and 15%). For 3 that burn two precursors' ligands, the mean absolute error was 5.53 eV (8.9% of the mean size) in rev-vdW-DF2, 4.46 (7.1%) in r²SCAN+rVV10, 5.67 (9.1%) in optB88-vdW and 4.88 (7.8%) in RPBE. So rev-vdW-DF2 missed our pass mark (the same).", "Against 15 barriers of small molecules on Ru, Rh, Ir and NiAl, derived from measurements (three are those of functionals that match molecular beams, one of them RPBE), the mean absolute error was 0.41 eV (46% of the mean size) in rev-vdW-DF2, 0.50 (55%) in r²SCAN+rVV10, 0.35 (39%) in optB88-vdW and 0.16 (18%) in RPBE. On average rev-vdW-DF2 put the 7 from the gas 0.56 eV (77%) too low, the 5 splittings on the surface 0.29 eV (31%) too low and the 3 recombinations 0.28 eV (22%) too high. In rev-vdW-DF2, 29 differences between them of over 0.2 eV (0.87 on average) were 58% off, and 86% had the right sign. So rev-vdW-DF2 missed our pass mark (0.2 eV and 25%, with differences under 50% off and 85% right in sign). RPBE met it. Trends between faces are barely tested. No measured case had a halogen, a precursor or a large ligand, or was on Mo or a silicide.", "Against 9 binding energies of H, O and small molecules on Ru, Rh and Ir, derived from measurements, the mean absolute error was 0.33 eV (29% of the mean size) in rev-vdW-DF2, 0.49 (43%) in r²SCAN+rVV10, 0.33 (29%) in optB88-vdW and 0.29 (25%) in RPBE. In rev-vdW-DF2, all of them were too strong. RPBE's error is mostly that of NH₃ and two alkanes, which it binds too weakly or not at all. In rev-vdW-DF2, 7 differences between them of over 0.2 eV (0.61 on average) were 25% off, and 100% had the right sign. So rev-vdW-DF2 missed our pass mark (0.2 eV and 25%, with differences under 50% off and 85% right in sign). Trends between faces are barely tested. No measured case had a halogen, a precursor or a large ligand, or was on Mo or a compound."], "this_network": {"fragments": 82, "steps": {"with a saddle": 106, "with no saddle on their lowest proposed path": 2, "with an estimated top": 1}, "layers": 11}, "how_steps_are_given": "Each functional's list is the reaction energy and the barrier (electronic, in eV), and log10 of the rate constant per second at 200, 300 and 400 °C. All are for the bare face, and count from reactants that lie apart, so crowding changes them. A rate is the constant times each reactant's coverage, and a landing's is for one site at its dose's pressure. The bonds and the prefactor are rev-vdW-DF2's, and the prefactor goes with the electronic barrier at 300 °C. The lists of fastest steps rank only scissions, chosen transfers and desorption, and not additions or most other reverse steps, which may be faster.", "cycle": {"simulation": "rev-vdW-DF2's at 400 °C", "outcome": "no growth of Ru, with solid C favoured", "route": "A closed route for one unit of film, which doesn't run at any useful rate. It's pieced together from the commonest steps in any of that simulation's cycles, with a preference for taking up a co-reactant and for ordinary by-products.", "net": {"reaction": "Ru(acac)3(g) + 3 chd(g) → Ru(s) + 9/2 cyclo[CH2CH2CH2CH2CHCH](g) + 6 CO(g)", "electronic energy, and free energy at 200, 300 and 400 °C with each gas at 1 bar, in eV": {"rev-vdW-DF2": [3.32, -1.59, -2.53, -3.46], "r²SCAN+rVV10": [3.92, -0.99, -1.94, -2.86], "optB88-vdW": [3.32, -1.59, -2.53, -3.46], "RPBE": [1.66, -3.25, -4.19, -5.12]}, "agreement": "The functionals agree on the sign at 300 °C, where they differ by up to 2.25 eV, or 80% of its mean size.", "by_other_methods": {"about": "Enthalpy at 298 K, partly from measurement. The gases and the solid's free atoms are in each method, in Gaussians, with rev-vdW-DF2's vibrations. The atoms condense by their elements' measured enthalpies of sublimation (CRC Handbook, 2000), and a compound forms from its elements in rev-vdW-DF2. It has no spin–orbit coupling, whose lowering of a heavy atom would put deposition further downhill. No rate or simulation uses it. Against the tabulated enthalpies of 12 reductions of gaseous halides and oxides by H₂, the mean absolute error was 0.46 eV (20% of the mean size) in ωB97M-V, 0.55 (23%) in ωB97M(2) and 0.35 (15%) in CCSD(T). So ωB97M-V missed our pass mark (0.5 eV and 15%). On the 26 reactions by which the slabs' methods were checked, the mean absolute error was 0.72 eV (21% of the mean size) in ωB97M-V, 0.85 (25%) in ωB97M(2) and 0.32 (9.4%) in CCSD(T). On the 3 that burn ligands, the mean absolute error was 1.68 eV (2.7% of the mean size) in ωB97M-V, 1.68 (2.7%) in ωB97M(2) and 0.32 (2.1%) in CCSD(T) (on the 1 that gave a value). No scored case had Rh or Ir.", "enthalpy_at_25_°C_eV": {"ωB97M-V": 0.4, "ωB97M(2)": 0.54}}}, "doses": [{"dose": "Ru(acac)3", "sum": "Ru(acac)3(g) + 33 CCHC* → Ru(s) + 12 CCHCHCCHC* + 9 CCHCHC* + 6 CO(g)", "steps": [{"step": "Ru(acac)3(g) → Ru(acac)3*", "rev-vdW-DF2": [-3.3, 0.0, 3.6, 3.6, 3.5], "r²SCAN+rVV10": [-3.88, 0.0, 3.6, 3.6, 3.5], "optB88-vdW": [-3.23, 0.0, 3.6, 3.6, 3.5], "RPBE": [1.01, 1.01, -16.8, -15.0, -13.7]}, {"step": "Ru(acac)3* → Ru(CH3C(O)CHC(CH2)O)(acac)2* + H*", "rev-vdW-DF2": [-1.77, 0.24, 11.6, 11.9, 12.0], "r²SCAN+rVV10": [-2.25, 0.13, 12.8, 12.8, 12.8], "optB88-vdW": [-1.5, 0.34, 10.5, 10.9, 11.3], "RPBE": [-0.39, 0.28, 11.2, 11.5, 11.7], "bonds_at_the_saddle": "C–H 1.42 Å", "log10_prefactor": 14.0}, {"step": "Ru(CH3C(O)CHC(CH2)O)(acac)2* → Ru(acac)2* + CH3C(O)CHC(CH2)O*", "rev-vdW-DF2": [-0.54, 0.59, 7.0, 8.1, 8.9], "r²SCAN+rVV10": [-0.44, 0.82, 4.5, 6.1, 7.2], "optB88-vdW": [-0.43, 0.57, 7.3, 8.3, 9.1], "RPBE": [-0.67, 0.37, 9.4, 10.1, 10.6], "bonds_at_the_saddle": "Ru–O 2.77 Å", "log10_prefactor": 13.3}, {"step": "Ru(acac)2* → Ru(CH3C(O)CHC(CH2)O)(acac)* + H*", "rev-vdW-DF2": [-0.67, 0.23, 11.9, 12.1, 12.3], "r²SCAN+rVV10": [-0.81, 0.16, 12.7, 12.8, 12.9], "optB88-vdW": [-0.61, 0.32, 11.0, 11.3, 11.6], "RPBE": [-0.55, 0.34, 10.7, 11.1, 11.4], "bonds_at_the_saddle": "C–H 1.40 Å", "log10_prefactor": 14.1}, {"step": "Ru(CH3C(O)CHC(CH2)O)(acac)* → Ru(acac)* + CH3C(O)CHC(CH2)O*", "note": "Its top is the highest of several saddles.", "rev-vdW-DF2": [0.34, 1.27, 0.2, 2.5, 4.1], "r²SCAN+rVV10": [0.42, 1.4, -1.2, 1.3, 3.1], "optB88-vdW": [0.26, 1.33, -0.4, 2.0, 3.7], "RPBE": [-0.86, 1.04, 2.6, 4.5, 5.8], "bonds_at_the_saddle": "Ru–O 2.94 Å", "log10_prefactor": 13.6}, {"step": "Ru(acac)* → Ru(CH3C(O)CHC(CH2)O)* + H*", "rev-vdW-DF2": [-0.72, 0.23, 10.7, 10.9, 11.0], "r²SCAN+rVV10": [-0.91, 0.08, 12.4, 12.2, 12.1], "optB88-vdW": [-0.56, 0.43, 8.6, 9.2, 9.5], "RPBE": [0.11, 1.06, 1.9, 3.6, 4.8], "bonds_at_the_saddle": "C–H 1.39 Å", "log10_prefactor": 12.9}, {"step": "Ru(CH3C(O)CHC(CH2)O)* → Ru* + CH3C(O)CHC(CH2)O*", "rev-vdW-DF2": [-0.05, 0.51, 7.1, 8.0, 8.7], "r²SCAN+rVV10": [-0.1, 0.51, 7.1, 8.0, 8.7], "optB88-vdW": [0.04, 0.51, 7.1, 8.0, 8.7], "RPBE": [0.18, 0.55, 6.7, 7.7, 8.4], "bonds_at_the_saddle": "Ru–O 2.33 Å", "log10_prefactor": 12.5}, {"step": "CH3C(O)CHC(CH2)O* → CH2C(O)CHC(CH2)O* + H*", "times": "3", "rev-vdW-DF2": [-0.6, 0.17, 11.9, 12.1, 12.2], "r²SCAN+rVV10": [-0.65, 0.18, 11.8, 12.0, 12.1], "optB88-vdW": [-0.53, 0.25, 11.0, 11.3, 11.5], "RPBE": [-0.47, 0.27, 10.9, 11.2, 11.4], "bonds_at_the_saddle": "C–H 1.44 Å", "log10_prefactor": 13.5}, {"step": "CH2C(O)CHC(CH2)O* → CH2C(O)CHC(CH)O* + H*", "times": "3", "rev-vdW-DF2": [0.43, 0.96, 4.6, 6.2, 7.2], "r²SCAN+rVV10": [0.42, 0.98, 4.4, 6.0, 7.1], "optB88-vdW": [0.56, 1.09, 3.3, 5.0, 6.3], "RPBE": [0.59, 1.13, 2.9, 4.7, 6.0], "bonds_at_the_saddle": "C–H 1.65 Å", "log10_prefactor": 14.6}, {"step": "CH2C(O)CHC(CH)O* → CH2C(O)CHC(C)O* + H*", "times": "3", "rev-vdW-DF2": [-0.2, 0.45, 9.4, 10.1, 10.6], "r²SCAN+rVV10": [-0.29, 0.41, 9.9, 10.5, 10.9], "optB88-vdW": [-0.16, 0.5, 8.9, 9.7, 10.2], "RPBE": [-0.2, 0.45, 9.4, 10.1, 10.5], "bonds_at_the_saddle": "C–H 1.62 Å", "log10_prefactor": 14.0}, {"step": "CH2C(O)CHC(C)O* → CH2C(CH)O* + CCO*", "times": "3", "rev-vdW-DF2": [0.13, 0.92, 5.1, 6.7, 7.9], "r²SCAN+rVV10": [0.21, 1.06, 3.6, 5.5, 6.9], "optB88-vdW": [0.12, 0.91, 5.2, 6.8, 8.0], "RPBE": [-0.25, 0.66, 7.9, 9.1, 9.9], "bonds_at_the_saddle": "C–C 1.93 Å", "log10_prefactor": 14.9}, {"step": "CH2C(CH)O* → CH2C(C)O* + H*", "times": "3", "rev-vdW-DF2": [-0.27, 0.37, 10.2, 10.7, 11.1], "r²SCAN+rVV10": [-0.33, 0.36, 10.3, 10.8, 11.2], "optB88-vdW": [-0.23, 0.41, 9.7, 10.3, 10.8], "RPBE": [-0.22, 0.41, 9.7, 10.3, 10.8], "bonds_at_the_saddle": "C–H 1.61 Å", "log10_prefactor": 14.0}, {"step": "CH2C(C)O* → CCO* + CH2*", "times": "3", "rev-vdW-DF2": [-0.27, 0.54, 8.8, 9.7, 10.3], "r²SCAN+rVV10": [-0.24, 0.63, 7.9, 9.0, 9.7], "optB88-vdW": [-0.24, 0.61, 8.1, 9.1, 9.8], "RPBE": [-0.49, 0.41, 10.3, 10.9, 11.3], "bonds_at_the_saddle": "C–C 1.91 Å", "log10_prefactor": 14.5}, {"step": "CCHC* → CHC* + C*", "times": "12", "rev-vdW-DF2": [-0.33, 0.91, 4.3, 5.9, 7.1], "r²SCAN+rVV10": [-0.47, 0.86, 4.7, 6.3, 7.4], "optB88-vdW": [-0.3, 0.95, 3.9, 5.6, 6.8], "RPBE": [-0.27, 0.96, 3.7, 5.5, 6.7], "bonds_at_the_saddle": "C–C 1.90 Å", "log10_prefactor": 13.9}, {"step": "CCO* → CO* + C*", "times": "6", "rev-vdW-DF2": [-0.63, 0.38, 9.0, 9.6, 10.0], "r²SCAN+rVV10": [-0.81, 0.31, 9.7, 10.2, 10.6], "optB88-vdW": [-0.62, 0.43, 8.4, 9.2, 9.7], "RPBE": [-0.59, 0.44, 8.4, 9.1, 9.6], "bonds_at_the_saddle": "C–C 1.76 Å", "log10_prefactor": 13.0}, {"step": "CO* → CO(g)", "times": "6", "rev-vdW-DF2": [2.03, 2.03, -5.3, -1.7, 0.8], "r²SCAN+rVV10": [2.22, 2.22, -7.3, -3.4, -0.6], "optB88-vdW": [1.99, 1.99, -4.8, -1.3, 1.1], "RPBE": [1.65, 1.65, -1.2, 1.7, 3.7], "log10_prefactor": 16.2}, {"step": "CH2* → CH* + H*", "times": "3", "rev-vdW-DF2": [-0.59, 0.07, 12.9, 12.9, 13.0], "r²SCAN+rVV10": [-0.65, 0.06, 13.0, 13.0, 13.0], "optB88-vdW": [-0.57, 0.08, 12.7, 12.8, 12.8], "RPBE": [-0.55, 0.07, 12.8, 12.9, 12.9], "bonds_at_the_saddle": "C–H 1.50 Å", "log10_prefactor": 13.5}, {"step": "CH* → C* + H*", "times": "3", "rev-vdW-DF2": [0.05, 0.84, 5.2, 6.6, 7.6], "r²SCAN+rVV10": [-0.04, 0.82, 5.4, 6.8, 7.8], "optB88-vdW": [0.11, 0.9, 4.6, 6.1, 7.2], "RPBE": [0.12, 0.9, 4.7, 6.2, 7.2], "bonds_at_the_saddle": "C–H 1.62 Å", "log10_prefactor": 14.1}, {"step": "CCHC* + H* → CHCHC*", "times": "21", "rev-vdW-DF2": [-0.09, 0.56, 7.3, 8.3, 9.1], "r²SCAN+rVV10": [-0.06, 0.6, 6.9, 8.0, 8.8], "optB88-vdW": [-0.17, 0.56, 7.3, 8.4, 9.1], "RPBE": [-0.14, 0.56, 7.3, 8.4, 9.1], "bonds_at_the_saddle": "C–H 1.67 Å", "log10_prefactor": 13.3}, {"step": "CHCHC* + C* → CCHCHC*", "times": "21", "rev-vdW-DF2": [-0.28, 1.02, 2.0, 3.9, 5.3], "r²SCAN+rVV10": [-0.14, 1.16, 0.5, 2.7, 4.2], "optB88-vdW": [-0.3, 1.04, 1.8, 3.8, 5.1], "RPBE": [-0.34, 1.01, 2.1, 4.0, 5.4], "bonds_at_the_saddle": "C–C 2.00 Å", "log10_prefactor": 12.9}, {"step": "CCHCHC* + CHC* → CCHCHCCHC*", "times": "12", "rev-vdW-DF2": [0.03, 1.13, 0.9, 3.0, 4.5], "r²SCAN+rVV10": [0.11, 1.23, -0.1, 2.2, 3.8], "optB88-vdW": [-0.01, 1.15, 0.8, 2.9, 4.4], "RPBE": [0.05, 1.18, 0.4, 2.6, 4.2], "bonds_at_the_saddle": "C–C 1.89 Å", "log10_prefactor": 13.0}, {"step": "Ru* → Ru(s)", "reaction_energy_eV": {"rev-vdW-DF2": -1.34, "r²SCAN+rVV10": -1.37, "optB88-vdW": -1.26, "RPBE": -1.24}}]}, {"dose": "chd", "sum": "3 chd(g) + 12 CCHCHCCHC* + 9 CCHCHC* → 9/2 cyclo[CH2CH2CH2CH2CHCH](g) + 33 CCHC*", "steps": [{"step": "chd(g) → chd*", "times": "3", "rev-vdW-DF2": [-2.48, 0.0, 5.0, 4.9, 4.9], "r²SCAN+rVV10": [-2.89, 0.0, 5.0, 4.9, 4.9], "optB88-vdW": [-2.29, 0.0, 5.0, 4.9, 4.9], "RPBE": [-0.72, 0.0, 5.0, 4.9, 4.9]}, {"step": "CCHCHCCHC* → CCHCHC* + CHC*", "times": "21/2", "rev-vdW-DF2": [-0.03, 1.11, 2.3, 4.3, 5.7], "r²SCAN+rVV10": [-0.11, 1.12, 2.2, 4.2, 5.6], "optB88-vdW": [0.01, 1.16, 1.7, 3.8, 5.3], "RPBE": [-0.05, 1.13, 2.1, 4.1, 5.6], "bonds_at_the_saddle": "C–C 1.89 Å", "log10_prefactor": 14.0}, {"step": "CCHCHC* → CHCHC* + C*", "times": "39/2", "rev-vdW-DF2": [0.28, 1.3, -0.4, 1.9, 3.6], "r²SCAN+rVV10": [0.14, 1.3, -0.4, 2.0, 3.6], "optB88-vdW": [0.3, 1.33, -0.7, 1.7, 3.4], "RPBE": [0.34, 1.35, -1.0, 1.5, 3.2], "bonds_at_the_saddle": "C–C 2.00 Å", "log10_prefactor": 13.4}, {"step": "CHCHC* → CCHC* + H*", "times": "39/2", "rev-vdW-DF2": [0.09, 0.65, 7.6, 8.6, 9.3], "r²SCAN+rVV10": [0.06, 0.66, 7.5, 8.5, 9.2], "optB88-vdW": [0.17, 0.73, 6.7, 7.9, 8.7], "RPBE": [0.14, 0.7, 7.0, 8.1, 8.9], "bonds_at_the_saddle": "C–H 1.67 Å", "log10_prefactor": 14.3}, {"step": "CCHCHCCHC* + H* → CCHCHCHCHC*", "times": "3/2", "rev-vdW-DF2": [0.29, 0.82, 4.1, 5.7, 6.9], "r²SCAN+rVV10": [0.29, 0.79, 4.4, 6.0, 7.1], "optB88-vdW": [0.17, 0.79, 4.5, 6.0, 7.1], "RPBE": [0.18, 0.82, 4.1, 5.7, 6.8], "bonds_at_the_saddle": "C–H 1.56 Å", "log10_prefactor": 12.9}, {"step": "CCHCHCHCHC* → cyclo[CCCHCHCHCH]*", "times": "3/2", "rev-vdW-DF2": [0.94, 1.73, -3.9, -0.6, 1.6], "r²SCAN+rVV10": [1.18, 1.98, -6.6, -2.9, -0.3], "optB88-vdW": [0.72, 1.56, -2.0, 0.9, 2.9], "RPBE": [0.4, 1.22, 1.5, 3.8, 5.4], "bonds_at_the_saddle": "C–C 2.00 Å", "log10_prefactor": 14.6}, {"step": "cyclo[CCCHCHCHCH]* + H* → cyclo[CCHCHCHCHCH]*", "times": "3/2", "rev-vdW-DF2": [-0.42, 0.66, 5.9, 7.2, 8.1], "r²SCAN+rVV10": [-0.5, 0.68, 5.7, 7.0, 7.9], "optB88-vdW": [-0.29, 0.67, 5.9, 7.1, 8.0], "RPBE": [0.09, 0.7, 5.5, 6.9, 7.8], "bonds_at_the_saddle": "C–H 1.49 Å", "log10_prefactor": 13.0}, {"step": "cyclo[CCHCHCHCHCH]* + H* → C6H6*", "times": "3/2", "rev-vdW-DF2": [-0.28, 0.55, 7.4, 8.4, 9.2], "r²SCAN+rVV10": [-0.26, 0.6, 6.9, 8.0, 8.8], "optB88-vdW": [-0.35, 0.55, 7.4, 8.5, 9.2], "RPBE": [-0.34, 0.55, 7.4, 8.4, 9.2], "bonds_at_the_saddle": "C–H 1.66 Å", "log10_prefactor": 13.3}, {"step": "C6H6* + H* → cyclo[CH2CHCHCHCHCH]*", "times": "3/2", "rev-vdW-DF2": [0.62, 1.09, 1.0, 3.1, 4.5], "r²SCAN+rVV10": [0.7, 1.21, -0.3, 2.0, 3.6], "optB88-vdW": [0.53, 1.06, 1.3, 3.3, 4.8], "RPBE": [0.48, 1.04, 1.6, 3.6, 4.9], "bonds_at_the_saddle": "C–H 1.60 Å", "log10_prefactor": 12.7}, {"step": "cyclo[CH2CHCHCHCHCH]* + H* → chd*", "times": "3/2", "rev-vdW-DF2": [0.78, 0.79, 3.5, 5.3, 6.5], "r²SCAN+rVV10": [0.83, 0.84, 3.0, 4.8, 6.1], "optB88-vdW": [0.72, 0.81, 4.2, 5.8, 6.9], "RPBE": [0.64, 0.75, 4.8, 6.3, 7.3], "bonds_at_the_saddle": "C–H 1.39 Å", "log10_prefactor": 12.3}, {"step": "chd* + H* → cyclo[CH2CH2CH2CHCHCH]*", "times": "9/2", "rev-vdW-DF2": [0.26, 0.72, 5.2, 6.6, 7.6], "r²SCAN+rVV10": [0.34, 0.78, 4.6, 6.1, 7.2], "optB88-vdW": [0.14, 0.71, 5.3, 6.7, 7.7], "RPBE": [0.05, 0.65, 5.9, 7.2, 8.1], "bonds_at_the_saddle": "C–H 1.43 Å", "log10_prefactor": 12.9}, {"step": "cyclo[CH2CH2CH2CHCHCH]* + H* → cyclo[CH2CH2CH2CH2CHCH]*", "times": "9/2", "rev-vdW-DF2": [0.66, 0.76, 4.9, 6.4, 7.4], "r²SCAN+rVV10": [0.72, 0.82, 4.3, 5.9, 7.0], "optB88-vdW": [0.6, 0.77, 4.9, 6.4, 7.4], "RPBE": [0.47, 0.69, 5.6, 7.0, 8.0], "bonds_at_the_saddle": "C–H 1.45 Å", "log10_prefactor": 13.1}, {"step": "cyclo[CH2CH2CH2CH2CHCH]* → cyclo[CH2CH2CH2CH2CHCH](g)", "times": "9/2", "rev-vdW-DF2": [1.47, 1.47, 1.4, 4.2, 6.1], "r²SCAN+rVV10": [1.8, 1.8, -2.0, 1.3, 3.7], "optB88-vdW": [1.37, 1.37, 2.6, 5.1, 6.9], "RPBE": [-0.09, 0.0, 13.0, 13.1, 13.1], "log10_prefactor": 17.1}, {"step": "CHC* + C* → CCHC*", "times": "27/2", "rev-vdW-DF2": [0.33, 1.23, 0.0, 2.3, 3.9], "r²SCAN+rVV10": [0.47, 1.34, -1.1, 1.4, 3.1], "optB88-vdW": [0.3, 1.25, -0.1, 2.2, 3.8], "RPBE": [0.27, 1.23, 0.1, 2.3, 3.9], "bonds_at_the_saddle": "C–C 1.90 Å", "log10_prefactor": 13.1}, {"step": "C* + H* → CH*", "times": "6", "rev-vdW-DF2": [-0.05, 0.79, 4.9, 6.4, 7.5], "r²SCAN+rVV10": [0.04, 0.86, 4.2, 5.8, 7.0], "optB88-vdW": [-0.11, 0.79, 5.0, 6.4, 7.5], "RPBE": [-0.12, 0.78, 5.1, 6.6, 7.6], "bonds_at_the_saddle": "C–H 1.62 Å", "log10_prefactor": 13.4}, {"step": "2 CH* → C2H2*", "times": "3", "rev-vdW-DF2": [0.42, 1.22, -0.2, 2.1, 3.7], "r²SCAN+rVV10": [0.53, 1.34, -1.6, 1.0, 2.7], "optB88-vdW": [0.45, 1.23, -0.4, 2.0, 3.6], "RPBE": [0.38, 1.17, 0.3, 2.5, 4.1], "bonds_at_the_saddle": "C–C 2.09 Å", "log10_prefactor": 12.8}, {"step": "C2H2* → CHC* + H*", "times": "3", "rev-vdW-DF2": [-0.07, 0.68, 7.3, 8.3, 9.1], "r²SCAN+rVV10": [-0.15, 0.65, 7.6, 8.6, 9.4], "optB88-vdW": [-0.02, 0.73, 6.7, 7.9, 8.8], "RPBE": [-0.01, 0.74, 6.6, 7.8, 8.7], "bonds_at_the_saddle": "C–H 1.59 Å", "log10_prefactor": 14.3}]}]}, "competing_reactions": {"fastest_steps_of_each_reactant_and_ligand": {"Ru(acac)3*": [{"step": "Ru(acac)3* → Ru(CH3C(O)CHC(CH2)O)(acac)2* + H*", "values": "as above"}, {"step": "Ru(acac)3* → Ru(acac)2* + acac*", "note": "Its top is the highest of several saddles.", "rev-vdW-DF2": [-1.77, 0.41, 8.1, 8.9, 9.5], "r²SCAN+rVV10": [-1.97, 0.45, 7.7, 8.6, 9.2], "optB88-vdW": [-1.48, 0.37, 8.5, 9.3, 9.8], "RPBE": [-0.64, 0.32, 9.1, 9.8, 10.2], "bonds_at_the_saddle": "Ru–O 2.08 Å", "log10_prefactor": 12.5}, {"step": "Ru(acac)3* + H* → Ru(acac)2* + Hacac*", "note": "Its top isn't a converged saddle, but is held where a learned potential's was.", "rev-vdW-DF2": [-1.18, 1.11, 1.6, 3.7, 5.1], "r²SCAN+rVV10": [-1.3, 1.11, 1.7, 3.7, 5.2], "optB88-vdW": [-0.93, 1.08, 1.9, 3.9, 5.3], "RPBE": [-0.16, 0.96, 3.2, 5.0, 6.3], "log10_prefactor": 13.4}, {"step": "Ru(acac)3* → Ru(acac)3(g)", "rev-vdW-DF2": [3.3, 3.3, -12.5, -6.3, -1.9], "r²SCAN+rVV10": [3.88, 3.88, -18.7, -11.4, -6.3], "optB88-vdW": [3.23, 3.23, -11.8, -5.7, -1.4], "RPBE": [-1.01, 0.0, 13.0, 13.1, 13.1], "log10_prefactor": 22.7}], "chd*": [{"step": "chd* → cyclo[CH2CHCHCHCHCH]* + H*", "rev-vdW-DF2": [-0.78, 0.02, 13.0, 13.1, 13.1], "r²SCAN+rVV10": [-0.83, 0.02, 13.0, 13.1, 13.1], "optB88-vdW": [-0.72, 0.09, 13.0, 13.1, 13.1], "RPBE": [-0.64, 0.1, 12.9, 12.9, 13.0], "bonds_at_the_saddle": "C–H 1.39 Å", "log10_prefactor": 13.2}, {"step": "chd* → chd(g)", "rev-vdW-DF2": [2.48, 2.48, -8.4, -3.8, -0.6], "r²SCAN+rVV10": [2.89, 2.89, -12.8, -7.4, -3.7], "optB88-vdW": [2.29, 2.29, -6.4, -2.1, 0.8], "RPBE": [0.72, 0.72, 10.3, 11.7, 12.6], "log10_prefactor": 18.0}], "acac*": [{"step": "acac* → CH3C(O)CHC(CH2)O* + H*", "rev-vdW-DF2": [-0.54, 0.24, 12.0, 12.2, 12.4], "r²SCAN+rVV10": [-0.72, 0.12, 13.0, 13.1, 13.1], "optB88-vdW": [-0.45, 0.34, 11.0, 11.4, 11.7], "RPBE": [-0.41, 0.34, 11.0, 11.4, 11.7], "bonds_at_the_saddle": "C–H 1.43 Å", "log10_prefactor": 14.4}]}, "the_precursor_alone": {"about": "One dose and purge of the precursor on the clean face at 400 °C, in rev-vdW-DF2's simulation.", "gases_given_off_less_taken_up_per_nm2": {"H2(g)": 8.9, "CO(g)": 5.1, "Ru(acac)3(g)": -0.85}, "left_on_each_nm2": {"C2*": 2.9, "C*": 1.8}, "one_of_its_routes": "Ru(acac)3(g) → Ru(s) + 6 CO(g) + 21/2 H2(g) + 3 C2* + 3 C*", "steps": [{"step": "Ru(acac)3(g) → Ru(acac)3*", "values": "as above"}, {"step": "Ru(acac)3* → Ru(CH3C(O)CHC(CH2)O)(acac)2* + H*", "values": "as above"}, {"step": "Ru(CH3C(O)CHC(CH2)O)(acac)2* → Ru(acac)2* + CH3C(O)CHC(CH2)O*", "values": "as above"}, {"step": "Ru(acac)2* → Ru(CH3C(O)CHC(CH2)O)(acac)* + H*", "values": "as above"}, {"step": "Ru(CH3C(O)CHC(CH2)O)(acac)* → Ru(acac)* + CH3C(O)CHC(CH2)O*", "values": "as above"}, {"step": "Ru(acac)* → Ru(CH3C(O)CHC(CH2)O)* + H*", "values": "as above"}, {"step": "Ru(CH3C(O)CHC(CH2)O)* → Ru* + CH3C(O)CHC(CH2)O*", "values": "as above"}, {"step": "CH3C(O)CHC(CH2)O* → CH2C(O)CHC(CH2)O* + H*", "times": "3", "values": "as above"}, {"step": "CH2C(O)CHC(CH2)O* → CH2C(O)CHC(CH)O* + H*", "times": "3", "values": "as above"}, {"step": "CH2C(O)CHC(CH)O* → CH2C(O)CHC(C)O* + H*", "times": "3", "values": "as above"}, {"step": "CH2C(O)CHC(C)O* → CH2C(CH)O* + CCO*", "times": "3", "values": "as above"}, {"step": "CH2C(CH)O* → CH2C(C)O* + H*", "times": "3", "values": "as above"}, {"step": "CH2C(C)O* → CCO* + CH2*", "times": "3", "values": "as above"}, {"step": "CCO* → CO* + C*", "times": "6", "values": "as above"}, {"step": "CO* → CO(g)", "times": "6", "values": "as above"}, {"step": "CH2* → CH* + H*", "times": "3", "values": "as above"}, {"step": "CH* + C* → CHC*", "times": "3", "rev-vdW-DF2": [0.3, 1.35, -1.4, 1.1, 2.9], "r²SCAN+rVV10": [0.41, 1.48, -2.8, 0.0, 1.9], "optB88-vdW": [0.32, 1.36, -1.5, 1.1, 2.8], "RPBE": [0.26, 1.31, -0.9, 1.5, 3.2], "bonds_at_the_saddle": "C–C 2.12 Å", "log10_prefactor": 13.0}, {"step": "CHC* → C2* + H*", "times": "3", "rev-vdW-DF2": [0.48, 1.31, 0.7, 2.9, 4.5], "r²SCAN+rVV10": [0.42, 1.31, 0.7, 2.9, 4.5], "optB88-vdW": [0.52, 1.35, 0.3, 2.6, 4.2], "RPBE": [0.55, 1.37, 0.0, 2.4, 4.0], "bonds_at_the_saddle": "C–H 1.60 Å", "log10_prefactor": 14.4}, {"step": "2 H* → H2*, with no saddle by assumption", "times": "21/2", "note": "Many starts of H2* fell apart as they relaxed on the learned potential PET-MAD, so the simulation lets it split and rejoin with no saddle, beside any path that has one. DFT didn't test that.", "reaction_energy_eV": {"rev-vdW-DF2": 0.71, "r²SCAN+rVV10": 0.77, "optB88-vdW": 0.67, "RPBE": 0.66}}, {"step": "H2* → H2(g)", "times": "21/2", "rev-vdW-DF2": [0.52, 0.52, 9.1, 9.9, 10.5], "r²SCAN+rVV10": [0.69, 0.69, 7.3, 8.5, 9.3], "optB88-vdW": [0.44, 0.44, 9.9, 10.6, 11.1], "RPBE": [0.28, 0.28, 11.6, 12.0, 12.3], "log10_prefactor": 14.5}, {"step": "Ru* → Ru(s)", "values": "as above"}]}, "by_thermodynamics": {"about": "Each reactant's most favourable overall reaction by itself or with the film, whatever its rate, among the calculated solids and this network's gases, by rev-vdW-DF2's free energy at 300 °C.", "Ru(acac)3": {"reaction": "Ru(acac)3(g) → Ru(s) + 27/4 C(s) + 3 CO2(g) + 21/4 CH4(g)", "electronic energy, and free energy at 200, 300 and 400 °C with each gas at 1 bar, in eV": {"rev-vdW-DF2": [-4.47, -9.47, -10.4, -11.32], "r²SCAN+rVV10": [-4.12, -9.11, -10.05, -10.97], "optB88-vdW": [-4.3, -9.3, -10.24, -11.15], "RPBE": [-5.27, -10.27, -11.2, -12.12]}, "agreement": "The functionals agree on the sign at 300 °C, where they differ by up to 1.15 eV, or 11% of its mean size."}, "chd": {"reaction": "chd(g) → 4 C(s) + 2 CH4(g)", "electronic energy, and free energy at 200, 300 and 400 °C with each gas at 1 bar, in eV": {"rev-vdW-DF2": [-2.61, -3.19, -3.29, -3.38], "r²SCAN+rVV10": [-2.76, -3.33, -3.44, -3.53], "optB88-vdW": [-2.65, -3.22, -3.32, -3.42], "RPBE": [-2.14, -2.71, -2.81, -2.91]}, "agreement": "The functionals agree on the sign at 300 °C, where they differ by up to 0.63 eV, or 20% of its mean size."}}, "decomposition_in_the_gas": {"method": "Single points in Gaussian bases in our DFT code, on PBE0-D3(BJ) structures, for the single steps that a search with the learned potential OrbMol-v2 found likeliest. Saddles have transition-state theory's rates, and bonds that break without one a ceiling, from rejoining at every collision. The rates are for 10 Pa of the vapour in 100 Pa of N2, and are forward ones alone, so less is lost where the products rejoin. Surfaces, chains and routes of several steps aren't counted, and can be far faster. Against 5 measured rates of silanes' and aluminium alkyls' eliminations at high pressure, the rates were off by a mean factor of 18.1 in ωB97M-V, 19.8 in PBE0-D3(BJ) and 86.0 in r²SCAN-D4. As free-energy barriers, in ωB97M-V, 8 differences between them of over 0.2 eV (0.68 on average) were 29% off, and 100% had the right sign. So ωB97M-V missed our pass mark (tenfold, with differences under 50% off and 85% right in sign). No transition metal's rate was checked, nor the slowing at low pressure. These rates aren't in the simulation.", "Ru(acac)3": {"fastest_at_400_°C": "Ru(acac)3 → Ru(CH3C(O)CHCO)(acac)2 + CH3", "log10 of a ceiling on the calculated channels' forward rate per second at 200, 300 and 400 °C": {"ωB97M-V": [-11.2, -6.0, -2.2], "PBE0-D3(BJ)": [-10.8, -5.5, -1.7], "r²SCAN-D4": [-7.6, -3.1, 0.1], "ωB97M(2)": [-9.3, -4.5, -1.1]}}, "chd": {"fastest_at_400_°C": "chd → cyclo[CH2CHCHCHCHCH] + H", "doubts": ["A molecule with a ring or a multiple bond often falls apart fastest by a shift of hydrogen, a retro-ene step or its ring's opening, which the total lacks."], "log10 of a ceiling on the calculated channels' forward rate per second at 200, 300 and 400 °C": {"ωB97M-V": [-17.9, -11.9, -7.6], "PBE0-D3(BJ)": [-15.8, -10.2, -6.2], "r²SCAN-D4": [-14.8, -9.3, -5.4], "ωB97M(2)": [-18.4, -12.3, -7.9], "CCSD(T)": [-18.5, -12.3, -8.0]}}}}, "simulated_growth": {"about": "Simulated every 25 °C. Growth is the metal's atoms a nm² in the last cycle, and counts from 0.15. It's unlimited, as in chemical vapour deposition, if it's over 30 or if a dose of the precursor by itself still deposits over a quarter as much after 200 to 1,900 s of it, on the shared steps, which lack any traps or routes that this cycle's add. That deposit may then still be changing, by tenfold or more. What one reactant deposits otherwise is named at about that share, and etching is a net loss of the metal. Such rates assume an endless supply of gas. Self-limited growth needn't be saturated, since the cycle may clear the residues that stop a reactant by itself. A window is where growth is self-limited, the metal's share of the deposit is within 9 at.% of the film's, the precursor doesn't go on depositing with its residues, and no foreign solid is named. One is named only if it's favoured at the end of every dose (in unlimited growth, of the precursor's), among the elements and the incomplete set of compounds, nearly all binary, that were calculated. The face also has to hold over one atom a nm² of each of its foreign elements, even if only in whole ligands, so a solid may be favoured within a window too. Of several, the one that gains most for each of its atoms is named, though another may be more stable. Where the cycles swing, and no solid passes that test in all of them, one that passes it in over half of them is named. All four functionals put every checked deposition from a halide, a carbonyl or RuO4 too far uphill, by about half of its enthalpy's mean size, so a lack of growth, or etching, may be false even where they agree.", "doubt": "The precursor's carbon has no sink in the model's main runs, so any that stays shuts the face, and limits the growth by assumption. A lack of deposition by the precursor alone, or a window's upper end, is therefore no sign that it's stable. In the other limit, if its carbon can also become graphite with no barrier, which may be too easy, the precursor alone first goes on depositing at 175 °C in rev-vdW-DF2. Only bare C atoms and chains become graphite, so any other fragments can jam the face, and delay that by over 100 K.", "rev-vdW-DF2": {"outcomes": {"50 to 600 °C": "no growth of Ru, with solid C favoured", "625 to 650 °C": "the equations couldn't be integrated"}, "°C": [100, 150, 200, 250, 300, 350, 400], "Ru in a cycle": [0.0054, 0, 0, 0, 0, 0, 0], "Ru from the precursor alone, with no sink for its carbon": [0, 0, 0, 0, 0, 0, 0], "Ru from the precursor alone, if its residues can form solids, and its carbon graphite, with no barrier": [0, 0.025, 0.96, 15, 150, 1100, 6000], "where_the_layer_swings_from_cycle_to_cycle_so_that_the_last_ones'_mean_is_given": "475 °C", "C left in broken ligands by its first dose": [9.2, 10, 16, 13, 11, 9.0, 7.7], "at_400_°C_where_the_cycles_give_no_growth": {"left_on_each_nm2": {"CCHCHC*": 3.8, "CCHCHCCHC*": 0.33, "CCHC*": 0.15}}}, "r²SCAN+rVV10": {"outcomes": {"50 to 625 °C": "no growth of Ru, with solid C favoured", "650 °C": "the equations couldn't be integrated"}, "°C": [100, 150, 200, 250, 300, 350, 400], "Ru in a cycle": [0, 0.0089, 0, 0, 0, 0, 0], "Ru from the precursor alone, with no sink for its carbon": [0, 0.0057, 0, 0, 0, 0, 0], "Ru from the precursor alone, if its residues can form solids, and its carbon graphite, with no barrier": [0, 0.0072, 0.12, 2.3, 28, 240, 1400], "C left in broken ligands by its first dose": [9.2, 9.1, 10, 15, 12, 12, 11], "at_400_°C_where_the_cycles_give_no_growth": {"left_on_each_nm2": {"CCHCHC*": 3.9, "CCHCHCCHC*": 0.27, "CCHC*": 0.12}}}, "optB88-vdW": {"outcomes": {"50 to 600 °C": "no growth of Ru, with solid C favoured", "625 °C": "the equations couldn't be integrated", "650 °C": "no growth of Ru, with solid C favoured"}, "°C": [100, 150, 200, 250, 300, 350, 400], "Ru in a cycle": [0, 0, 0, 0, 0, 0, 0], "Ru from the precursor alone, with no sink for its carbon": [0, 0.013, 0, 0, 0, 0, 0], "Ru from the precursor alone, if its residues can form solids, and its carbon graphite, with no barrier": [0, 0.043, 1.3, 14, 160, 1000, 5100], "where_the_layer_swings_from_cycle_to_cycle_so_that_the_last_ones'_mean_is_given": "500 °C", "C left in broken ligands by its first dose": [9.1, 9.3, 13, 11, 9.2, 8.0, 7.0], "at_400_°C_where_the_cycles_give_no_growth": {"left_on_each_nm2": {"CCHCHC*": 3.9, "CCHCHCCHC*": 0.24, "CCHC*": 0.15}}}, "RPBE": {"outcomes": {"50 to 75 °C": "no growth of Ru", "100 to 650 °C": "no growth of Ru, with solid C favoured"}, "°C": [100, 150, 200, 250, 300, 350, 400], "Ru in a cycle": [0, 0, 0, 0, 0, 0, 0], "Ru from the precursor alone, with no sink for its carbon": [0, 0, 0, 0, 0, 0, 0], "Ru from the precursor alone, if its residues can form solids, and its carbon graphite, with no barrier": [0, 0, 0, 0, 0, 0, 0], "C left in broken ligands by its first dose": [0, 0, 0, 0, 0, 0, 0], "at_400_°C_where_the_cycles_give_no_growth": {"left_on_each_nm2": {"C*": 3.2, "CCHC*": 0.41, "CCHCHC*": 0.3, "C2*": 0.23}}}, "rev-vdW-DF2, if every adsorbate crowds every other": {"50 to 625 °C": "no growth of Ru, with solid C favoured", "650 °C": "the equations couldn't be integrated"}}, "one_simulated_cycle": {"about": "Cycle 24 of rev-vdW-DF2's simulation at 400 °C, on each nm². Only the largest amounts are given.", "doses": [{"dose": "Ru(acac)3", "gases_given_off_less_taken_up": {}, "left_after_its_purge": {"CCHCHC*": 3.8, "CCHCHCCHC*": 0.34, "CCHC*": 0.17}}, {"dose": "chd", "gases_given_off_less_taken_up": {"chd(g)": -6200, "C6H6(g)": 6200, "H2(g)": 6200}, "left_after_its_purge": {"CCHCHC*": 3.8, "CCHCHCCHC*": 0.33, "CCHC*": 0.15}}]}, "simulated_window_up_to_400_°C": {"rev-vdW-DF2": "none", "r²SCAN+rVV10": "none", "optB88-vdW": "none", "RPBE": "none", "agreement": "No functional has one.", "rev-vdW-DF2, if every adsorbate crowds every other": "none"}}